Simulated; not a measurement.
{"material": "amorphous Hf₇₅Si₂₅ oxynitride with 45% N", "family": "amorphous high-κ oxides", "design": {"base": "Hf", "second": "Si", "second_percent": 25, "third": null, "third_percent": 0, "fourth": null, "fourth_percent": 0, "nitrogen": 45}, "nominal_atomic_percent": {"Hf": 28.49, "N": 27.91, "O": 34.11, "Si": 9.5}, "method": "One cell of this glass, which learned potentials quenched from the melt and DFT then relaxed. One cell's values scatter about the glass's. Springs kept the hot anions from pairing. So fast a quench leaves more disorder than a real glass has, and the composition may really crystallise or unmix. VASP then calculated the cells in r²SCAN+rVV10 at one k-point, without spin. A cell counts as relaxed if no force is over 0.15 eV/Å. A learned potential proposes how the ions follow a strain or a field, and directions in which it slides are pinned. That can leave one cell's modulus a fifth too high. The moduli are Voigt's averages, an upper bound. Neighbours are counted within 1.32 times the cation's usual distance to its three nearest anions, and their means are over the cations. The mean bond length averages each kind of bond's median. The formation energy is from the elements' crystals and molecules, whose runs had their own cutoff and k-meshes, with no correction. The electrons' responses are plain r²SCAN's. The spectrum is of independent electrons on a finer mesh, with the empty bands raised by HSE06's shift. Tauc's line is fitted where α is 30,000 to 200,000 per cm, and no gap is given where it ends well below the cells' lowest transitions. The index is at 633 nm, from ε∞ in a finite field, with that spectrum's dispersion.", "check_against_measurements": {"summary": "Against measurements on dense films and bulk glasses of oxides and oxynitrides, this method's mean error, and its root-mean-square error in a change, were: density 1% low and 5% (45 cases); Young's modulus 18% low and 21% (29 cases); index 1% high and 3% (34 cases); dielectric constant κ 3% low and 37% (76 cases); Tauc gap 13% low and 23% (31 cases, and 1 with no value). Over amorphous materials of all sorts, they were 1% high and 2% for 50 bond lengths, and 1% high and 13% for 53 coordination numbers. No formation energy or thermal conductivity was compared.", "properties": {"density": {"bar": "met", "least_change_taken_as_resolved": "12%"}, "Young's modulus": {"bar": "missed, with an error in a change of 21% (23% among films), against a bar of 11% and 64% for predicting no change", "least_change_taken_as_resolved": "26%"}, "refractive index": {"bar": "missed, with an error in a change of 4.1% among films, against a bar of 3.5% and 19% for predicting no change", "least_change_taken_as_resolved": "7%"}, "dielectric constant κ": {"bar": "missed, with an error in a change of 37% (45% among films), against a bar of 15% and 90% for predicting no change", "least_change_taken_as_resolved": "57%"}, "Tauc gap": {"bar": "missed, with an error in a change of 23%, against a bar of 9% and 39% for predicting no change", "least_change_taken_as_resolved": "26%"}, "mean bond length": {"bar": "missed, with an error in a change of 2.7% among films, against a bar of 2% and 22% for predicting no change", "least_change_taken_as_resolved": "4%"}, "mean coordination number": {"bar": "missed, with an error in a change of 13% (15% among films), against a bar of 10% and 69% for predicting no change", "least_change_taken_as_resolved": "17%"}}}, "atoms_in_the_cell": {"Hf": 29, "N": 28, "O": 34, "Si": 9}, "density_g_per_cm3": 8.57, "youngs_modulus_gpa": 163.702, "mean_coordination": 5.447, "mean_bond_length_angstrom": 2.064, "formation_energy_ev_per_atom": -2.614, "bulk_modulus_gpa": 149.888, "shear_modulus_gpa": 62.104, "failures": [], "structure_from_the_learned_potential": {"cubic_cell_side_angstrom": 10.73, "positions_angstrom": {"Hf": [[0.497, 6.001, 3.717], [0.163, 8.738, 0.927], [8.262, 4.402, 4.843], [8.15, 4.561, 9.69], [5.929, 7.183, 10.503], [4.024, 9.159, 6.677], [1.539, 1.295, 1.769], [8.799, 8.227, 9.315], [5.79, 10.427, 9.813], [6.878, 2.536, 7.712], [9.652, 3.464, 1.97], [1.859, 7.397, 8.88], [0.344, 2.343, 4.68], [2.326, 3.501, 9.376], [9.403, 6.782, 6.613], [6.387, 7.779, 4.674], [9.066, 1.065, 10.306], [4.631, 5.828, 7.451], [7.597, 9.528, 1.645], [1.283, 4.898, 6.532], [3.501, 2.217, 6.314], [3.437, 9.14, 1.028], [0.128, 10.242, 7.03], [8.061, 0.882, 4.395], [3.766, 6.88, 3.613], [1.992, 0.519, 9.454], [4.58, 1.757, 3.016], [7.172, 9.881, 7.245], [2.73, 10.128, 4.052]], "N": [[1.711, 5.538, 10.381], [1.19, 0.792, 3.768], [8.866, 2.757, 8.868], [6.595, 5.237, 0.596], [9.055, 2.638, 3.94], [10.241, 5.163, 5.402], [9.27, 9.646, 0.019], [1.795, 3.136, 5.8], [5.847, 6.649, 3.022], [2.843, 5.474, 2.295], [7.208, 0.457, 0.43], [4.331, 8.586, 4.705], [3.535, 0.153, 2.297], [6.69, 0.942, 2.925], [3.832, 3.543, 4.143], [4.083, 7.097, 0.516], [5.097, 3.529, 6.639], [10.664, 0.784, 8.746], [0.796, 3.892, 3.103], [5.444, 2.646, 1.291], [1.671, 2.141, 10.589], [9.75, 4.706, 0.295], [7.693, 9.212, 3.954], [9.165, 8.893, 7.39], [2.928, 1.833, 8.226], [6.831, 8.758, 9.263], [3.581, 7.587, 7.812], [6.293, 3.39, 9.424]], "O": [[4.851, 5.845, 5.359], [10.222, 1.669, 6.501], [2.101, 6.113, 4.863], [6.429, 3.863, 4.219], [7.895, 3.862, 6.679], [10.424, 7.246, 10.17], [9.789, 9.31, 2.568], [7.761, 6.428, 5.447], [1.915, 8.185, 0.012], [0.185, 6.719, 1.783], [3.975, 4.415, 10.601], [8.059, 2.76, 0.915], [3.762, 10.277, 10.074], [0.559, 3.645, 8.158], [5.175, 10.49, 7.73], [2.068, 9.916, 6.103], [0.551, 6.688, 7.481], [7.386, 0.62, 8.657], [9.736, 10.332, 5.057], [8.396, 5.254, 2.799], [2.945, 2.72, 2.047], [1.403, 10.318, 0.744], [10.205, 1.604, 1.292], [2.443, 8.381, 2.816], [7.15, 0.914, 6.112], [6.092, 8.328, 6.617], [8.639, 6.217, 8.467], [10.167, 7.712, 4.669], [5.638, 9.18, 0.894], [7.674, 7.435, 1.175], [5.914, 6.084, 8.85], [4.053, 0.791, 4.956], [2.867, 5.01, 7.872], [1.231, 9.306, 8.472]], "Si": [[3.128, 5.713, 0.633], [10.281, 2.325, 8.04], [9.399, 9.036, 4.118], [0.172, 5.885, 0.3], [2.589, 3.965, 3.016], [5.099, 4.193, 5.048], [7.12, 6.034, 2.048], [6.854, 1.768, 1.436], [5.559, 3.879, 0.136]]}}, "structure_relaxed_by_dft": {"cubic_cell_side_angstrom": 10.724, "positions_angstrom": {"Hf": [[0.514, 6.009, 3.718], [0.189, 8.738, 0.922], [8.243, 4.397, 4.847], [8.135, 4.558, 9.671], [5.919, 7.189, 10.513], [4.037, 9.23, 6.656], [1.529, 1.306, 1.753], [8.804, 8.222, 9.308], [5.793, 10.439, 9.815], [6.851, 2.525, 7.696], [9.627, 3.461, 1.972], [1.869, 7.363, 8.863], [0.343, 2.345, 4.683], [2.358, 3.495, 9.356], [9.403, 6.768, 6.613], [6.394, 7.775, 4.666], [9.049, 1.08, 10.286], [4.624, 5.926, 7.436], [7.627, 9.508, 1.63], [1.299, 4.9, 6.538], [3.484, 2.162, 6.299], [3.444, 9.121, 1.01], [0.122, 10.249, 7.024], [8.06, 0.877, 4.398], [3.772, 6.858, 3.613], [1.987, 0.482, 9.442], [4.583, 1.734, 3.031], [7.187, 9.89, 7.25], [2.708, 10.092, 4.025]], "N": [[1.696, 5.529, 10.383], [1.183, 0.795, 3.773], [8.862, 2.772, 8.857], [6.575, 5.221, 0.599], [9.041, 2.639, 3.942], [10.245, 5.152, 5.395], [9.272, 9.636, 0.036], [1.8, 3.123, 5.815], [5.852, 6.648, 3.014], [2.805, 5.463, 2.308], [7.23, 0.448, 0.438], [4.304, 8.553, 4.697], [3.517, 0.14, 2.3], [6.695, 0.933, 2.922], [3.818, 3.524, 4.148], [4.076, 7.079, 0.547], [5.066, 3.494, 6.642], [10.66, 0.793, 8.732], [0.79, 3.865, 3.086], [5.431, 2.614, 1.278], [1.684, 2.131, 10.565], [9.716, 4.714, 0.291], [7.706, 9.199, 3.931], [9.153, 8.887, 7.372], [2.947, 1.824, 8.23], [6.834, 8.772, 9.247], [3.601, 7.662, 7.808], [6.268, 3.374, 9.413]], "O": [[4.855, 5.834, 5.353], [10.2, 1.687, 6.495], [2.115, 6.087, 4.875], [6.413, 3.838, 4.234], [7.868, 3.9, 6.7], [10.432, 7.256, 10.166], [9.816, 9.307, 2.564], [7.754, 6.44, 5.443], [1.934, 8.172, 10.713], [0.169, 6.71, 1.787], [3.958, 4.41, 10.622], [8.046, 2.763, 0.898], [3.764, 10.25, 10.057], [0.582, 3.646, 8.154], [5.205, 10.538, 7.742], [2.076, 9.974, 6.122], [0.536, 6.675, 7.481], [7.412, 0.636, 8.662], [9.728, 10.335, 5.066], [8.389, 5.24, 2.803], [2.959, 2.697, 2.047], [1.427, 10.319, 0.725], [10.197, 1.614, 1.28], [2.417, 8.363, 2.8], [7.146, 0.925, 6.108], [6.064, 8.376, 6.593], [8.638, 6.228, 8.485], [10.186, 7.717, 4.675], [5.641, 9.163, 0.881], [7.672, 7.42, 1.157], [5.905, 6.08, 8.861], [4.088, 0.732, 4.944], [2.86, 5.126, 7.908], [1.191, 9.279, 8.469]], "Si": [[3.103, 5.703, 0.647], [10.275, 2.339, 8.036], [9.408, 9.035, 4.111], [0.154, 5.888, 0.302], [2.58, 3.941, 3.012], [5.078, 4.17, 5.068], [7.112, 6.014, 2.044], [6.847, 1.757, 1.432], [5.547, 3.857, 0.136]]}}, "run_times": ["melt and quench on the learned potential PET-MAD-S 1.6 (with VASP's single points, to correct its pressure), 6 runs (100 atoms): 5,000 to 8,466 s each on 4 vCPUs (AMD EPYC).", "r²SCAN+rVV10 relaxation in VASP, 6 runs (100 atoms): 423 to 868 s each on 16 vCPUs (AMD EPYC, Intel Xeon).", "r²SCAN response to a field in VASP, 4 runs (100 atoms): 1,848 to 2,936 s each on 16 vCPUs (AMD EPYC, Intel Xeon).", "r²SCAN+rVV10 force constants in VASP, 4 runs (100 atoms): 443 to 1,547 s each on 16 vCPUs (AMD EPYC, Intel Xeon).", "r²SCAN+rVV10 elastic constants in VASP, 6 runs (100 atoms): 884 to 1,363 s each on 16 vCPUs (AMD EPYC, Intel Xeon).", "HSE06 levels in VASP, 4 runs (100 atoms): 170 to 326 s each on 16 vCPUs (AMD EPYC).", "r²SCAN optical spectrum in VASP, 4 runs (100 atoms): 484 to 953 s each on 16 vCPUs (AMD EPYC).", "r²SCAN response to a field in VASP (again, by damped steps, as the Born charges had missed their sum rule) (100 atoms): 4,369 s on 16 vCPUs (AMD EPYC)."]}